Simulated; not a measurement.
{"formula": "RbCu3S2", "space_group": "C2/m", "property": "lattice thermal conductivity", "of": {"temperature_K": 600}, "method": {"name": "the phonons' Boltzmann equation with three-phonon, four-phonon and isotope scattering, and wave-like tunnelling between branches, on forces from r²SCAN", "program": "The DFT code, phono3py 4.13 and FourPhonon 1.3, with our own scripts for the force constants", "known_error": "In our tests near 300 K, some in PBEsol, crystals that were too anharmonic for this method or had imaginary modes came out at 0.3 to 4 times the measured value."}, "notes": ["The crystal is taken as perfectly ordered, and any mixing of its elements on one kind of site, as in a solid solution, would usually lower the conductivity, and greatly if their masses differ widely.", "An element's sites are numbered in the order in which the structure lists them.", "Wavevectors q are in the reciprocal axes of the conventional cell.", "The remaining notes are on the crystal's structure and ground state.", "A real form can lie above another if it is made at high pressure or temperature. DFT can also misrank two forms, as r²SCAN puts rutile above anatase, and hcp Co above bcc.", "r²SCAN puts Cu's and Ag's filled d levels too high, so such a compound's gap is typically 0.6 to 1.1 eV too narrow, and can close."], "caution": "Some of these results are doubtful; see the notes after them.", "values": {"conductivity_W_per_m_K": null}, "structure": {"cell": {"a": 14.586, "b": 3.889, "c": 8.481, "beta": 111.84}, "sites": [["Rb", "4i", 0.1352, 0, 0.0428], ["Cu", "4i", 0.0645, 0, 0.4123], ["Cu", "4i", 0.3098, 0, 0.576], ["Cu", "4i", 0.4077, 0, 0.367], ["S", "4i", 0.1903, 0, 0.6791], ["S", "4i", 0.4749, 0, 0.75]], "relaxed_in": "r²SCAN", "starting_structure": "a calculated one from the Materials Project"}, "ground_state": {"method": "r²SCAN", "program": "dft", "energy_above_hull_meV_per_atom": 39, "magnetic_order": "none"}, "notes_on_the_results": {"notes": ["The conductivity isn't settled, since in displacements as large as thermal motion's at 600 K the cubic forces are 44.5% of the harmonic ones, and we trust force constants of the lattice at rest only up to 30%. The fitted force constants give no imaginary phonon.", "Its phonons' widths are on average 32.1% of their frequencies, counting none as over 100%, where we trust this perturbation theory only up to 8%. Without four-phonon scattering, whose calculated rates are unsure once they are so high, the mean width would be 16.5%. The solution itself came to 0.36 W/(m K), as a mean over directions. That and the figures below may be far off, and count as no values. In our tests, crystals that were too anharmonic mostly came out at 0.4 to 0.9 times their measured conductivities, but CuI at 4 times. The force constants were fitted to the forces in 118 randomly displaced supercells, with Born charges found by perturbation theory with r²SCAN.", "By direction, the solution came to 0.39 W/(m K) along a, 0.42 along b and 0.27 along c, and its principal values are 0.27, 0.40 and 0.42. The lowest lies 8° from c.", "The heat capacity is 2.19 MJ/(m³ K). In displacements as large as classical thermal motion's, the cubic forces are 44% of the harmonic ones. The strongest bonds set that figure, which says little of a loosely held atom. Over all the modes, most of which carry little heat, the phonons' widths are on average 32.1% of their frequencies, and would be 16.5% without four-phonon scattering. Four-phonon collisions make 40% of the scattering of those that carry the heat.", "Half of the heat is carried by phonons below 36 cm⁻¹, and nine tenths below 217, in a spectrum that reaches 325 and whose widest gap runs from 143 to 173. Half is carried by free paths of over 1.4 nm, in modes that hold 0.76% of the heat capacity. Half is carried by phonons that are faster than 1.9 km/s, and half by those that live longer than 0.66 ps. These medians follow whichever modes still carry the heat, so more scattering can raise them.", "By frequency, in steps of 25 cm⁻¹ from zero, the shares of the heat are 29, 34, 14, 7, 2, 0, 0, 1, 3 and 4%, with 5% above 250. By branch, counted from the lowest at each wavevector, the first 6 carry 20, 31, 12, 3, 2 and 2%, and the other 30 together 29%.", "These are the 8 modes with the largest shares of the heat on this mesh of 630 wavevectors, each with its number of equivalent wavevectors, its frequency, speed and lifetime, and their joint share: branch 3 at q = (0, 0, 1/7), ×2, 22 cm⁻¹, 3.6 km/s, 3.2 ps, 3.6%; branch 2 at q = (1/3, 1/15, 0), ×4, 25 cm⁻¹, 2.4 km/s, 2.9 ps, 2.8%; branch 2 at q = (1/3, 0, 0), ×2, 19 cm⁻¹, 2.4 km/s, 4.2 ps, 2.5%; branch 2 at q = (0, 0, 1/7), ×2, 12 cm⁻¹, 2.1 km/s, 6.3 ps, 2.4%; branch 1 at q = (0, 0, 1/7), ×2, 12 cm⁻¹, 2.2 km/s, 5.3 ps, 2.2%; branch 1 at q = (0, 1/15, 1/7), ×4, 15 cm⁻¹, 2.2 km/s, 3.2 ps, 2.2%; branch 2 at q = (0, 1/15, 1/7), ×4, 18 cm⁻¹, 2.0 km/s, 3.5 ps, 2.1%; branch 2 at q = (0, 1/15, 0), ×2, 13 cm⁻¹, 2.3 km/s, 5.0 ps, 2.1%. The modes nearest Γ also stand for the longer waves that the mesh misses, so their shares, and those of the lowest frequencies, depend on the mesh. The four-phonon rates are sampled at random, so the lifetime and share of a mode that is scattered mostly that way can be far off.", "It would be 34% higher without four-phonon scattering, the same with one isotope of each element, and the same by relaxation times, which treat every collision as resisting the flow. Tunnelling between modes gives 68% of it, or 0.24 W/(m K), which is left out of the shares of the heat above. Our own correction for the longest sound waves, which phono3py's mesh samples poorly, gives 4% of the conductivity. In grains of 100 nm, whose walls scatter every phonon, it is 0.36 W/(m K), or 100% as much. That includes 0.24 W/(m K) of tunnelling, which was calculated again with the walls' scattering added to the modes' widths. Of the heat in those grains, tunnelling aside, half is carried below 37 cm⁻¹ and nine tenths below 219, and the lowest three branches carry 62%. With tunnelling, the conductivity within such a grain is 0.39 W/(m K) along a, 0.41 along b and 0.26 along c. Tunnelling isn't calculated again for the mean values without four-phonon scattering and with one isotope of each element, but is held at 0.24 W/(m K).", "By the fitted force constants, the lowest optical mode at Γ is 43 cm⁻¹, moving the atoms mostly along b, with 80% of its kinetic energy on Cu (43% on Cu2 and 32% on Cu3) and 19% on S (18% on S1); and the lowest mode of the waves that double the cell, at q = (1, 0, 1/2), is 24 cm⁻¹, moving the atoms mostly along b, with 63% of its kinetic energy on Cu (27% on Cu3 and 21% on Cu1), 20% on Rb and 17% on S. Under 40 cm⁻¹ the fit can be off by tens of cm⁻¹, and can hide a weak instability. A mode can be low because its atoms are heavy, so these shares needn't show which atom is held most loosely.", "At 600 K its phonons are strongly damped. Heat then also shifts their frequencies, which is left out, and can change the value by a third or more.", "A separate calculation of its harmonic spectrum, by frozen waves, found no imaginary mode at its own wavevectors.", "The remaining notes are on the crystal's structure and ground state.", "The crystal lies 39 meV per atom above another structure of this formula, one built by analogy with a form of CsCu₃S₂, in space group P-3m1."]}, "run_times": {"this_property": ["Drawing of randomly displaced supercells: 2 s on 4 vCPUs (AMD EPYC).", "r²SCAN single point, 102 runs: from 9 s (36 atoms, 12 k-points) to 74 s (60 atoms, 10 k-points) on 16 vCPUs (Intel Xeon), summing to 36 min.", "r²SCAN single point, 20 runs (36 atoms): from 11 s (2×2×2 k-mesh) to 34 s (10 k-points) on 4 vCPUs, summing to 6.1 min.", "r²SCAN DFPT permittivity and Born charges with their ground state (12 atoms, 108 k-points, 525-point k-mesh for the density and further k-points of its own for the field's response): 6.8 min on 16 vCPUs (Intel Xeon).", "phono3py and FourPhonon, phonon Boltzmann transport with three-phonon scattering and randomly sampled four-phonon processes, after a fit of force constants to given forces (12 atoms, 630 three-phonon q-points): 3.8 min on 16 vCPUs (AMD EPYC).", "Together these used 13 vCPU-hours."]}}